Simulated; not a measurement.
{"formula": "LuNbN2", "space_group": "P6_3/mmc", "property": "effective masses", "method": {"name": "r²SCAN without spin–orbit coupling or phonons, as the bare bands' conductivity masses, averaged over each edge's carriers at 300 K", "program": "The DFT code and BoltzTraP2 26.3.1"}, "notes": ["A carrier's mass is the harmonic mean over directions.", "The distance to the next band is the least at one k-point, among the states within 0.1 eV of the edge."], "caution": "Some of these results are doubtful; see the notes after them.", "values": {"electron_mass_mₑ": 0.37, "electron_masses_by_direction_mₑ": {"in the ab plane": 0.48, "along c": 0.26}, "electron_density_of_states_mass_mₑ": 1.0, "effective_density_of_conduction_states_at_300_K_per_cm3": 2.7e+19, "conduction_bottom_at": "M", "distance_to_the_next_conduction_band_eV": 0.0, "hole_mass_mₑ": 0.1, "hole_masses_by_direction_mₑ": {"in the ab plane": 0.068, "along c": 1.5}, "hole_density_of_states_mass_mₑ": 0.17, "effective_density_of_valence_states_at_300_K_per_cm3": 1.7e+18, "valence_top_at": "Γ", "distance_to_the_next_valence_band_eV": 0.48}, "structure": {"cell": {"a": 3.145, "c": 10.876}, "sites": [["Lu", "2a", 0, 0, 0], ["Nb", "2c", "1/3", "2/3", 0.25], ["N", "4f", "1/3", "2/3", 0.6282]], "relaxed_in": "r²SCAN", "starting_structure": "a calculated one, made by putting other elements into a structure from the Materials Project or the Crystallography Open Database and relaxing it with the learned potential PET-OMat"}, "ground_state": {"method": "r²SCAN", "program": "dft", "energy_above_hull_meV_per_atom": 0, "magnetic_order": "none"}, "notes_on_the_results": {"notes": ["With spin–orbit coupling the conduction bottom is at Γ, so the electrons' masses may differ from these.", "The gap of these bands, 0.32 eV, is well under HSE06's with spin–orbit coupling, 0.63, so a light band's mass is probably too light.", "The remaining notes are on the crystal's structure and ground state.", "In r²SCAN, a gap as narrow as this crystal's is often half the real one, or less."], "on_the_method": {"known_error": "These bands' gap is far from HSE06's, which our tests don't cover, and a light band's mass can then be off by a factor of two or more."}}, "run_times": {"this_property": ["r²SCAN single point with band energies, 4 runs (8 atoms, 300 k-points): from 6 s (bands at 63 k-points) to 9 s (bands at 157 k-points) on 4 vCPUs (Intel Xeon), summing to 31 s.", "r²SCAN single point with band energies, 2 runs (8 atoms, 300 k-points, bands at 320 k-points): 4 to 6 s each on 16 vCPUs (AMD EPYC).", "BoltzTraP2, band interpolation and Boltzmann transport (8 atoms, 4 bands, 466 irreducible k-points): 35 s on 4 vCPUs (AMD EPYC).", "Together these used 7.1 vCPU-minutes."]}}